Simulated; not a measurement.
{"material": "amorphous HfO₂", "defect": "Au in place of Hf", "method": "These results are calculated by density functional theory, in the hybrid HSE06 unless a key names another functional. The film is modelled by 6 periodic cells, with no surface, which were chosen from 12 for a low energy and a wide gap. First the learned potential PET-MAD-S 1.6 quenched them from the melt at about 70 K/ps, with springs to keep hot anions from pairing. r²SCAN then aged each by keeping whichever of over 100 local disturbances lowered it, and r²SCAN+rVV10 relaxed it to zero stress. Plain r²SCAN then relaxed its atoms once more. Each site is a random Hf atom of a cell. The film only relaxes about the defect, and isn't melted or annealed with it, so an impurity that was there during growth may be bonded otherwise. Our plane-wave PAW DFT code relaxed each charge at fixed volume and spin, first in r²SCAN (500 eV) from distorted starts and from the neighbouring charges' structures, and then in HSE06 (450 eV) from the best of those, at Γ. Spin–orbit coupling and zero-point motion are left out. Charged cells have Kumagai and Oba's correction, and vertical levels that of Gake et al., both in our own code, with the film's dielectric constants from perturbation theory in r²SCAN, at Γ in one to three of its cells.", "known_error": "In our tests, mostly on vacancies, H and main-group guests in oxides and nitrides, a site's thermodynamic level in HSE06 moved by 0.05 eV in VASP at the same structures (root mean square), by 0.2 in a cell four times as large, and by 0.2 with 60% more starts, which moved a mean of six sites by 0.1. Most hardly moved, and a few by 1 eV or more. Those starts moved HSE06's vertical levels by 0.4 eV, and formation energies in both HSE06 and r²SCAN by 0.2, apart from two sites in Si₃N₄. Where we compared them, HSE06's gaps of such cells lay from about 1.5 eV under measured ones (SiO₂ and AlN) to about 1 over (Nb₂O₅), so whether a level near an edge is in a real film's gap isn't settled.", "check_against_measurements": "In HSE06, eleven vertical levels in amorphous oxides were 0.9 eV from measured absorption, photoemission and detrapping energies (root mean square), which misses our bar of 0.6, though an absorption also has the attraction that these leave out. The error in a change was 1.2 eV, against 2.1 for predicting none. HSE06's thermodynamic levels in two silicate glasses failed against redox potentials in melts: under 80% of pairs were in order, and changes were worse than predicting none. A melt compensates each charge and these cells don't, and the errors follow the defect's charge, by about 1 eV for each unit.", "definitions": "A level is the Fermi level at which two relaxed charges are equal in energy, whatever barrier lies between them. A vertical level keeps the atoms of its first charge, and has no attraction between electron and hole. Each method's edges are its own highest filled and lowest empty levels of the same cell with nothing added. They can be tail states, and they and the film's own traps can lie on the miscoordinated atoms that a fast quench leaves. U is the level at which a charge gains an electron less that at which it loses one. It is given only at sites where every carrier is on or beside the defect, and the spin on the Au changes in both steps with no bond between anions made or broken, so its mean needn't be the difference of the mean levels. A carrier counts as spread if under about half of it lies in a sphere of 15 atoms' volume. So small a cell can't hold a shallow, hydrogen-like state. A state with no unpaired electron is spin-restricted. Each method has its own state of each charge, which is the lowest that it found, except that one with a spread carrier has to be 0.7 eV lower to count, and one with a carrier trapped elsewhere 0.5 eV. Charges that weren't tried can be lower, as the film itself can trap further carriers. A bond is any contact within 0.45 Å of the covalent radii's sum that no third atom bridges at over 80°. Formation energies have the Fermi level at the method's own valence edge, and exchange atoms with fcc Au and hcp Hf. They leave out what the glass itself gained, where undoing the defect shows a gain. If the Au held all the change, its formal valence would be the charge plus 4. An atom's spin or share is that in its Voronoi cell.", "charges_tried": ["0", "−1", "−2", "−3"], "site": "4 of 6", "place_angstrom": [6.52, 8.17, 0.96], "bonds_of_the_Hf_that_was_there_in_r2scan": "O at 1.98, O at 2.02, O at 2.05, O at 2.07, O at 2.20, O at 2.27, O at 2.80 Å", "the_host_cells_atoms_by_number_of_bonds_in_r2scan": {"Hf": {"5": 1, "6": 12, "7": 23}, "O": {"2": 1, "3": 48, "4": 23}}, "structure_before_relaxing_made_from_the_r2scan_host": {"lattice_angstrom": [[10.731, 0.354, -0.204], [0.352, 11.184, -0.263], [-0.196, -0.263, 11.079]], "positions_angstrom": {"Hf1": [8.15, 4.39, 10.36], "Hf2": [5.05, 9.75, 4.28], "Hf3": [5.68, 4.62, 1.51], "Hf4": [9.13, 2.59, 6.93], "Hf5": [9.93, 0.0, 9.22], "Hf6": [9.82, 0.9, 3.98], "Hf7": [9.76, 9.43, 1.29], "Hf8": [4.0, 7.22, 2.78], "Hf9": [4.37, 0.43, 7.4], "Hf10": [1.1, 4.89, 3.71], "Hf11": [6.21, 9.71, 9.57], "Hf12": [2.88, 9.16, 7.96], "Hf13": [6.88, 1.65, 9.15], "Hf14": [8.8, 4.62, 2.67], "Hf15": [0.75, 5.02, 8.54], "Hf16": [2.84, 2.95, 1.49], "Hf17": [4.22, 3.53, 9.6], "Hf18": [8.93, 1.56, 1.19], "Hf19": [5.09, 0.73, 1.25], "Hf20": [7.72, 10.66, 6.11], "Hf21": [0.79, 6.07, 0.69], "Hf22": [3.02, 6.62, 5.92], "Hf23": [1.5, 8.84, 3.81], "Hf24": [3.48, 6.77, 10.52], "Hf25": [1.32, 0.41, 6.57], "Hf26": [8.81, 7.66, 9.38], "Hf27": [3.44, 3.35, 5.3], "Hf28": [8.58, 8.11, 4.08], "Hf29": [6.67, 1.88, 3.67], "Hf30": [6.2, 4.93, 4.94], "Hf31": [9.03, 5.56, 6.01], "Hf32": [1.25, 0.03, 1.23], "Hf33": [10.7, 8.42, 6.75], "Hf34": [1.67, 1.64, 9.66], "Hf35": [5.88, 6.75, 8.15], "O36": [5.63, 9.95, 0.49], "O37": [5.1, 6.67, 1.01], "O38": [7.47, 6.11, 9.5], "O39": [10.81, 1.42, 2.28], "O40": [2.19, 3.48, 8.79], "O41": [7.95, 0.95, 5.09], "O42": [9.07, 11.05, 2.36], "O43": [10.54, 1.93, 5.62], "O44": [8.76, 2.49, 3.21], "O45": [7.03, 6.04, 6.59], "O46": [2.13, 6.72, 3.82], "O47": [0.91, 9.97, 7.49], "O48": [4.83, 2.74, 2.04], "O49": [7.5, 5.55, 1.09], "O50": [7.88, 6.13, 4.14], "O51": [3.53, 10.28, 5.97], "O52": [2.49, 0.38, 8.3], "O53": [5.38, 7.78, 9.98], "O54": [5.5, 0.1, 5.78], "O55": [1.67, 4.58, 1.75], "O56": [1.22, 2.21, 0.44], "O57": [6.34, -0.13, 8.14], "O58": [2.55, 7.16, 1.2], "O59": [5.06, 2.26, 8.2], "O60": [8.18, 8.28, 2.1], "O61": [4.12, 7.58, 7.42], "O62": [6.98, 1.55, 1.65], "O63": [10.22, 4.3, 7.11], "O64": [2.44, 3.2, 3.6], "O65": [2.91, 1.73, 6.24], "O66": [9.73, 9.28, 8.5], "O67": [1.78, 5.71, 10.11], "O68": [10.23, 11.03, 0.0], "O69": [3.05, 0.75, 1.72], "O70": [9.72, 6.76, 7.74], "O71": [7.91, 3.78, 5.74], "O72": [10.1, 5.19, 10.02], "O73": [3.5, 1.85, 10.62], "O74": [8.49, 0.78, 7.7], "O75": [9.36, 9.54, 5.64], "O76": [4.84, 5.41, 3.28], "O77": [4.58, 10.01, 8.48], "O78": [1.73, 8.3, 5.84], "O79": [1.09, 10.66, 4.57], "O80": [3.34, 9.27, 3.18], "O81": [6.86, 3.97, 3.11], "O82": [3.91, 4.5, 0.41], "O83": [5.89, 0.49, 10.49], "O84": [5.64, 8.46, 2.71], "O85": [1.08, 9.51, 1.84], "O86": [5.39, 2.95, 4.89], "O87": [10.1, 4.61, 4.29], "O88": [6.19, 3.38, 10.49], "O89": [7.15, 8.39, 8.21], "O90": [10.33, 7.99, -0.09], "O91": [2.65, 8.36, 9.71], "O92": [4.42, 7.64, 4.81], "O93": [6.98, 9.12, 4.89], "O94": [10.78, 1.75, 8.21], "O95": [1.06, -0.29, 10.27], "O96": [4.49, 5.06, 6.08], "O97": [8.91, 12.51, 9.95], "O98": [8.02, 9.16, -0.31], "O99": [4.52, 5.47, 9.13], "O100": [-0.42, 8.39, 3.39], "O101": [1.52, 6.6, 7.56], "O102": [5.43, 0.21, 3.24], "O103": [2.0, 4.79, 5.6], "O104": [8.94, 3.34, 11.97], "O105": [10.29, 6.02, 2.15], "O106": [8.04, 3.32, 8.59], "O107": [10.03, 7.14, 5.25], "Au108": [6.52, 8.17, 0.96]}}, "gap_in_hse06_ev": 5.55, "gap_in_r2scan_ev": 4.42, "levels": [{"charges": "0/−1", "above_valence_edge_in_hse06_ev": 1.24, "below_conduction_edge_in_hse06_ev": 4.31, "above_valence_edge_in_r2scan_ev": 0.55, "notes_on_hse06": ["Here a carrier lies mainly on the film's atoms beyond the defect's first neighbours at charge 0, in a trap that the film has anyway or that the defect made."]}, {"charges": "−1/−2", "above_valence_edge_in_hse06_ev": 3.56, "below_conduction_edge_in_hse06_ev": 1.99, "above_valence_edge_in_r2scan_ev": 2.79}, {"charges": "−2/−3", "above_valence_edge_in_hse06_ev": 3.09, "below_conduction_edge_in_hse06_ev": 2.46, "above_valence_edge_in_r2scan_ev": 2.22}, {"charges": "−1/−3", "above_valence_edge_in_hse06_ev": 3.33, "below_conduction_edge_in_hse06_ev": 2.22, "above_valence_edge_in_r2scan_ev": 2.51}], "vertical_levels": [{"from_charge": "−1", "to_charge": "−2", "above_valence_edge_in_hse06_ev": 4.91, "below_conduction_edge_in_hse06_ev": 0.64}, {"from_charge": "−2", "to_charge": "−1", "above_valence_edge_in_hse06_ev": 2.22, "below_conduction_edge_in_hse06_ev": 3.33}, {"from_charge": "−2", "to_charge": "−3", "above_valence_edge_in_hse06_ev": 5.17, "below_conduction_edge_in_hse06_ev": 0.38}, {"from_charge": "−3", "to_charge": "−2", "above_valence_edge_in_hse06_ev": 1.6, "below_conduction_edge_in_hse06_ev": 3.95}], "u_by_charge_in_hse06_ev": {"−2": -0.47}, "states_in_hse06": [{"charge": "0", "unpaired_electrons": 1, "carriers": "some trapped elsewhere in the film", "lowest_of_the_charges_tried_at_fermi_levels": "below 1.24 eV", "formation_energy_in_r2scan_ev": 11.98, "bonds_of_the_added_Au": "O at 1.91, O at 1.93, O at 1.99, O at 2.02 Å", "atoms_with_most_spin": [{"atom": "O92", "spin": 0.68, "from_the_added_atom_angstrom": 4.4, "bonds": "Hf at 2.21, Hf at 2.26, Hf at 2.26 Å"}, {"atom": "O80", "spin": 0.31, "from_the_added_atom_angstrom": 4.0, "bonds": "Hf at 2.00, Hf at 2.12, Hf at 2.17 Å"}], "other_minima": [{"uncorrected_energy_over_this_in_hse06_ev": 0.64, "unpaired_electrons": 1, "carriers": "on or beside the defect"}, {"uncorrected_energy_over_this_in_hse06_ev": 0.84, "unpaired_electrons": 1, "carriers": "on or beside the defect"}], "unpaired_electrons_tried_in_either_method": [1, 3], "starts": {"HSE06": 3, "r²SCAN": 10}, "largest_force_ev_per_angstrom": 0.021, "relaxed_positions_of_atoms_that_moved_over_0.15_angstrom": {"Hf2": [5.09, 9.93, 4.23], "Hf8": [4.03, 7.26, 2.63], "Hf19": [5.04, 0.85, 1.13], "O36": [5.28, 10.03, 0.35], "O49": [7.55, 5.39, 1.07], "O51": [3.51, 10.4, 5.87], "O53": [5.23, 7.8, 9.75], "O77": [4.6, 9.99, 8.3], "O92": [4.29, 7.88, 4.73], "O98": [8.01, 9.37, -0.29], "Au108": [6.74, 9.0, 1.23]}}, {"charge": "−1", "unpaired_electrons": 0, "carriers": "on or beside the defect", "lowest_of_the_charges_tried_at_fermi_levels": "above 1.24 eV and below 3.33 eV", "formation_energy_in_r2scan_ev": 12.52, "correction_included_in_hse06_ev": 0.16, "bonds_of_the_added_Au": "O at 1.91, O at 1.93, O at 1.99, O at 2.02 Å", "unpaired_electrons_tried_in_either_method": [0, 2], "starts": {"HSE06": 1, "r²SCAN": 12}, "largest_force_ev_per_angstrom": 0.035, "relaxed_positions_of_atoms_that_moved_over_0.15_angstrom": {"O36": [5.28, 10.0, 0.36], "O49": [7.54, 5.37, 1.07], "O53": [5.24, 7.78, 9.77], "O98": [8.01, 9.35, -0.29], "Au108": [6.75, 8.97, 1.23]}}, {"charge": "−2", "unpaired_electrons": 1, "carriers": "on or beside the defect", "formation_energy_in_r2scan_ev": 15.31, "correction_included_in_hse06_ev": 0.5, "bonds_of_the_added_Au": "O at 2.03, O at 2.04, O at 2.10, O at 2.23 Å", "atoms_with_most_spin": [{"atom": "Au108", "spin": 0.51}, {"atom": "O84", "spin": 0.14, "from_the_added_atom_angstrom": 2.0, "bonds": "Hf at 2.01, Hf at 2.03, Au at 2.04 Å"}, {"atom": "O98", "spin": 0.12, "from_the_added_atom_angstrom": 2.2, "bonds": "Hf at 2.08, Hf at 2.15, Au at 2.23, Hf at 2.43 Å"}], "unpaired_electrons_tried_in_either_method": [1], "starts": {"HSE06": 1, "r²SCAN": 12}, "largest_force_ev_per_angstrom": 0.016, "relaxed_positions_of_atoms_that_moved_over_0.15_angstrom": {"O36": [5.12, 10.09, 0.26], "O49": [7.54, 5.37, 1.08], "O53": [5.26, 7.78, 9.8], "O77": [4.59, 9.99, 8.32], "O84": [5.66, 8.44, 2.87], "O98": [8.11, 9.43, -0.44], "Au108": [6.67, 9.02, 1.2]}}, {"charge": "−3", "unpaired_electrons": 0, "carriers": "on or beside the defect", "lowest_of_the_charges_tried_at_fermi_levels": "above 3.33 eV", "formation_energy_in_r2scan_ev": 17.54, "correction_included_in_hse06_ev": 0.9, "bonds_of_the_added_Au": "O at 2.01, O at 2.06, O at 2.30 Å", "other_minima": [{"uncorrected_energy_over_this_in_hse06_ev": 0.23, "unpaired_electrons": 0}], "unpaired_electrons_tried_in_either_method": [0, 2], "starts": {"HSE06": 2, "r²SCAN": 16}, "largest_force_ev_per_angstrom": 0.023, "relaxed_positions_of_atoms_that_moved_over_0.15_angstrom": {"Hf2": [5.16, 9.65, 4.4], "Hf5": [9.82, 0.1, 9.31], "Hf6": [9.79, 0.65, 4.13], "Hf7": [9.72, 9.44, 1.14], "Hf8": [4.21, 7.19, 2.82], "Hf11": [6.11, 9.71, 9.7], "Hf12": [2.87, 9.03, 8.27], "Hf20": [7.84, 10.71, 6.21], "Hf23": [1.52, 8.67, 3.5], "Hf24": [3.61, 6.69, 10.65], "Hf25": [1.56, 0.14, 6.33], "Hf26": [8.73, 7.84, 9.25], "Hf28": [8.23, 8.02, 3.73], "Hf33": [10.67, 8.59, 6.54], "O36": [4.89, 10.16, 0.23], "O39": [10.82, 1.3, 2.37], "O43": [10.61, 1.7, 5.76], "O46": [2.25, 6.6, 3.74], "O47": [1.18, 9.89, 7.4], "O49": [7.59, 5.34, 1.11], "O51": [3.66, 10.2, 5.91], "O52": [2.46, 0.65, 8.12], "O53": [5.23, 7.79, 9.82], "O60": [8.14, 8.31, 1.75], "O65": [3.02, 1.62, 5.99], "O66": [9.69, 9.45, 8.21], "O68": [10.34, 11.15, 0.02], "O69": [3.02, 0.87, 1.82], "O74": [8.43, 0.88, 7.8], "O75": [9.7, 10.14, 5.48], "O77": [4.47, 10.13, 8.53], "O78": [1.55, 8.16, 5.51], "O79": [1.25, 10.54, 4.3], "O80": [3.51, 9.16, 3.15], "O84": [6.02, 8.16, 3.22], "O85": [1.12, 9.45, 1.66], "O91": [2.58, 8.28, 9.96], "O93": [7.2, 9.15, 5.07], "O94": [10.53, 1.91, 8.51], "O97": [8.8, 12.48, 10.06], "O98": [8.31, 9.64, -0.68], "O100": [-0.47, 8.25, 3.21], "O101": [1.51, 6.79, 7.56], "O107": [9.58, 7.44, 5.24], "Au108": [6.37, 9.17, 1.18]}}]}